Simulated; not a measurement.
{"material": "amorphous Al₅₈Si₂₅Ti₁₁La₆ oxide", "nominal_atomic_percent": {"Al": 21.64, "La": 2.24, "O": 62.69, "Si": 9.33, "Ti": 4.1}, "how_its_cells_were_made": "The learned potential PET-MAD-S 1.6 cooled 6 melts of about 100 atoms (starting temperature 3800 to 4200 K) at 84 to 93 K/ps, with its pressure corrected to DFT's, to 45% of their starting temperature, and then to 300 K in a few ps. VASP, in r²SCAN+rVV10 without spin, then relaxed each glass's atoms and volume at 0 K. Springs kept the hot anions from pairing. So fast a quench leaves more disorder than a real glass has, and the composition may really crystallise or unmix.", "cell": "Number 1 of 6. One cell's values scatter about the glass's.", "atoms_in_the_cell": {"Al": 22, "La": 2, "O": 62, "Si": 9, "Ti": 4}, "structure": {"method": "A learned potential's quench, last relaxed in r²SCAN+rVV10 by our DFT code.", "cubic_cell_side_angstrom": 10.361, "positions_angstrom": {"Al": [[3.96, 2.61, 10.2], [6.44, 6.99, 0.39], [5.39, 5.37, 3.56], [3.63, 0.35, 2.77], [1.29, 3.26, 8.27], [3.71, 7.14, 8.86], [0.77, 6.94, 5.71], [4.29, 9.81, 10.23], [2.6, 0.09, 8.24], [1.17, 3.47, 5.03], [2.2, 9.19, 5.0], [8.62, 2.97, 4.02], [0.32, 9.45, 7.22], [7.12, 0.69, 10.31], [7.68, 7.31, 7.56], [6.2, 2.27, 2.3], [4.29, 2.77, 4.27], [8.9, 1.62, 8.15], [8.25, 0.48, 5.55], [8.35, 4.66, 1.66], [9.26, 4.61, 7.03], [1.23, 2.32, 2.65]], "La": [[0.9, 9.86, 0.83], [6.8, 4.08, 9.12]], "O": [[8.4, 3.19, 7.65], [1.21, 5.17, 4.46], [3.37, 8.87, 9.06], [6.12, 8.4, 7.46], [6.53, 8.23, 1.65], [3.86, 6.42, 7.3], [2.31, 1.12, 2.02], [7.06, 5.42, 0.82], [9.47, 8.84, 2.23], [9.68, 6.15, 6.22], [5.91, 9.84, 9.62], [0.93, 10.02, 8.83], [4.73, 2.99, 8.58], [9.5, 0.57, 6.82], [4.57, 6.66, 2.64], [7.81, 3.18, 2.44], [9.52, 5.22, 2.84], [6.45, 9.02, 3.94], [8.24, 2.05, 10.07], [2.48, 7.36, 5.23], [6.7, 10.11, 6.13], [7.74, 5.59, 7.71], [7.63, 7.5, 9.52], [0.32, 8.75, 5.55], [2.52, 2.68, 4.18], [4.99, 7.73, 5.22], [1.11, 7.43, 7.52], [9.05, 8.55, 7.86], [2.27, 6.32, 9.61], [7.18, 0.6, 1.81], [0.01, 1.75, 1.35], [2.14, 9.93, 6.6], [10.15, 7.18, 3.98], [5.66, 2.09, 0.53], [4.01, 4.15, 0.91], [1.19, 9.52, 3.47], [7.64, 1.77, 4.67], [2.26, 3.53, 9.75], [8.74, 9.8, 10.28], [4.69, 2.62, 5.94], [9.45, 4.16, 0.39], [2.57, 1.98, 7.61], [7.63, 7.51, 5.73], [7.05, 5.96, 3.66], [0.24, 5.07, 8.51], [4.9, 1.39, 3.24], [4.27, 5.29, 4.93], [4.65, 0.49, 7.56], [5.38, 3.69, 3.21], [3.67, 9.49, 4.03], [1.39, 4.01, 2.08], [1.63, 6.37, 1.87], [5.01, 6.71, 9.88], [0.61, 3.57, 6.65], [3.33, 0.89, 9.89], [8.59, 4.31, 5.18], [4.13, 9.45, 1.57], [8.8, 9.74, 4.27], [0.01, 2.6, 3.96], [0.06, 2.22, 9.07], [10.29, 7.53, 9.9], [7.27, 0.79, 8.32]], "Si": [[6.37, 8.55, 5.6], [9.7, 2.6, 0.16], [0.81, 5.42, 2.88], [3.87, 6.62, 5.73], [4.18, 2.1, 7.33], [6.12, 10.08, 7.85], [0.81, 6.55, 8.84], [10.12, 8.84, 3.86], [8.96, 8.42, 9.49]], "Ti": [[7.72, 9.41, 2.53], [2.47, 4.91, 0.69], [8.6, 6.05, 4.57], [4.93, 8.32, 2.99]]}}, "density": {"method": "The volume that VASP's r²SCAN+rVV10 gave after the learned potential's quench.", "known_error": "It was 4% from the measured density (root mean square) in 45 oxide glasses and dense films.", "g_per_cm3": 3.45}, "thermal_conductivity": {"method": "Calculated by the harmonic theory of Allen and Feldman, in r²SCAN+rVV10 without spin, by our plane-wave PAW DFT code. That relaxed the cell's atoms again at its volume, to 0.003 eV/Å, and found its force constants by perturbation theory, at 500 eV and Γ. They were interpolated to 4×4×4 wavevectors, with the long-ranged forces of the Born charges. A mode's diffusivity sums its couplings to the others by the heat flux, and we gave that sum's delta function a Gaussian's standard deviation of 1.5 meV, which is four spacings of the lower half of the modes. The modes have Bose–Einstein statistics, and the structure is frozen at every temperature. Anharmonicity, the long free paths of sound waves, any electrons' heat and a film's interfaces are left out.", "known_error": "It usually reads low, and it failed its check on films. For about 55 bulk oxide glasses at room temperature, it gave a median 0.8 of the measured value, and 0.65 to 1.1 for eight in ten. About a quarter of those were measured as diffusivities, which we multiplied by our own heat capacities. For 19 oxide and nitride films the median was 0.8 too, but that range was 0.5 to 1.6, and it predicted the changes between one laboratory's films no better than assuming none. In–Zn and In–Ga–Zn oxides read 0.45 to 0.75, and no oxide of Hf or Zr could be checked. Other temperatures are nearly unchecked, and the cold values can be much lower still, as Si₃N₄'s was at 100 K.", "at_300_k_w_per_m_k": 1.17, "along_x_y_and_z_at_300_k_w_per_m_k": [1.19, 1.07, 1.26], "by_temperature_w_per_m_k": {"100 K": 0.474, "150 K": 0.732, "200 K": 0.926, "250 K": 1.07, "300 K": 1.17, "400 K": 1.31, "500 K": 1.39, "600 K": 1.44}}, "dielectric_response": {"method": "Perturbation theory in r²SCAN+rVV10 by our DFT code, on a shifted 2×2×2 mesh, with the ions' part from the harmonic modes at Γ. One soft mode can dominate that part in a cell.", "known_error": "These weren't themselves checked against measurements. In 356 oxide cells both constants were a median 2% above those of a method in VASP, whose static constant erred by about 25% against measured oxides. That one was 1.6 to 1.8 times too high for five of nine films with much La or Zr, and only 0.4 to 0.6 of the four highest measured constants, those of Nb₂O₅, SrTa₂O₆, LaLuO₃ and a bismuth borate.", "electronic_dielectric_constant": 3.08, "static_dielectric_constant": 10.5, "mean_born_charges_e": {"Al": 2.88, "La": 4.07, "O": -1.89, "Si": 3.29, "Ti": 3.91}}, "run_times": ["r²SCAN+rVV10 relaxation, perturbation theory with a field and Allen–Feldman sums in our DFT code (99 atoms): 399 s on 16 vCPUs (AMD EPYC)."]}